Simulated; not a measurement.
{"series": "Core levels after a step on hydroxylated α-Al₂O₃(0001), with 15.3 bridging OH per nm²: first HfL₄ binds at O–H and loses L as HL; then the grafted group loses L as HL to another O–H; and in this step the grafted group loses L as HL to another O–H", "what_changes": "the ligand L", "about": "These values are gathered from the members' own records, and the series may have further members that aren't given here. A pair of members is compared in the methods that have both. The methods disagree on it if two put it in opposite orders, each by more than any stated margin, and it's otherwise too close to tell if one is within that margin. Signs are counted likewise. A percentage is null where the mean size is within the margin. Agreement between methods doesn't show that they're right.", "quantities": [{"quantity": "Hf 4f7/2 binding energy from the clean face's vacuum level, in eV", "methods_and_checks": ["Plane-wave PAW DFT in VASP 6.6.1, as the difference of total energies with and without a core hole, corrected on a surface for the hole's periodic images. Each functional takes the same structure, which r²SCAN+rVV10 in our DFT code relaxed, mostly from a learned potential's proposal. Each element's binding energies are tied to one measured line, so the functionals' agreement on their size shows little, and it's their changes between members that test them. The runs have a frozen core, and on our test molecules r²SCAN's 2p shifts of Al, Si, P and S were on average 6 to 7% larger than all-electron PySCF's, by up to 0.6 eV, and some metals' were off by as large a share or more. A small shift whose initial- and final-state parts nearly cancel can be off by a larger one. A member with unlike atoms of an element gives the sort that its note names. Unless the quantity names an element, that atom can be of another element from one member to the next, as the one that binds comes first. Outside metals each face has its own zero, its vacuum level, so a change of binding energy between faces includes that of their potentials, and spectra wouldn't show it as it stands. Members can differ in their site and coverage, and their own records have the known errors."], "members": [{"member": "Cl", "note": "4f7/2 of Hf in ClHf, bonded to Cl, and to 3 O of the surface; its sort is unchecked against measurements", "r²SCAN": 20.21, "HSE06": 20.19, "PBEsol": 19.89}, {"member": "NEtMe", "note": "4f7/2 of Hf in C3H8HfN, bonded to N, and to 3 O of the surface; its sort is unchecked against measurements", "r²SCAN": 19.61, "HSE06": 19.59, "PBEsol": 19.32}], "agreement": {"margin": 0.1, "all methods": {"on_each_member's_sign": {"agree": 2, "disagree": 0}, "on_each_pair's_order": {"agree": 1, "disagree": 0}}, "HSE06 against r²SCAN": {"on_each_member's_sign": {"agree": 2, "disagree": 0}, "on_each_pair's_order": {"agree": 1, "disagree": 0}, "mean_difference": -0.02, "mean_absolute_difference_as_percent_of_the_mean_size": 0.1, "mean_absolute_difference_in_changes_between_members_as_percent_of_their_mean_size": 0.0}, "PBEsol against r²SCAN": {"on_each_member's_sign": {"agree": 2, "disagree": 0}, "on_each_pair's_order": {"agree": 1, "disagree": 0}, "mean_difference": -0.305, "mean_absolute_difference_as_percent_of_the_mean_size": 1.5, "mean_absolute_difference_in_changes_between_members_as_percent_of_their_mean_size": 5.0}}}, {"quantity": "shift from the substrate's own line, of a surface atom that the species has changed, in eV", "methods_and_checks": ["Plane-wave PAW DFT in VASP 6.6.1, as the difference of total energies with and without a core hole, corrected on a surface for the hole's periodic images. Each functional takes the same structure, which r²SCAN+rVV10 in our DFT code relaxed, mostly from a learned potential's proposal. Each element's binding energies are tied to one measured line, so the functionals' agreement on their size shows little, and it's their changes between members that test them. The runs have a frozen core, and on our test molecules r²SCAN's 2p shifts of Al, Si, P and S were on average 6 to 7% larger than all-electron PySCF's, by up to 0.6 eV, and some metals' were off by as large a share or more. A small shift whose initial- and final-state parts nearly cancel can be off by a larger one. A member with unlike atoms of an element gives the sort that its note names. Unless the quantity names an element, that atom can be of another element from one member to the next, as the one that binds comes first. Outside metals each face has its own zero, its vacuum level, so a change of binding energy between faces includes that of their potentials, and spectra wouldn't show it as it stands. Members can differ in their site and coverage, and their own records have the known errors."], "members": [{"member": "Cl", "note": "1s of surface O bonded to 2 Al, and to Hf of the species; its sort is unchecked against measurements", "r²SCAN": 0.14, "HSE06": 0.18, "PBEsol": 0.16}, {"member": "NEtMe", "note": "1s of surface O bonded to 2 Al, and to Hf of the species; its sort is unchecked against measurements", "r²SCAN": -0.03, "HSE06": 0.02, "PBEsol": -0.01}], "agreement": {"margin": 0.1, "all methods": {"on_each_member's_sign": {"agree": 1, "disagree": 0, "too_close_to_tell": 1}, "on_each_pair's_order": {"agree": 1, "disagree": 0}}, "HSE06 against r²SCAN": {"on_each_member's_sign": {"agree": 1, "disagree": 0, "too_close_to_tell": 1}, "on_each_pair's_order": {"agree": 1, "disagree": 0}, "mean_difference": 0.045, "mean_absolute_difference_as_percent_of_the_mean_size": null, "mean_absolute_difference_in_changes_between_members_as_percent_of_their_mean_size": 5.9}, "PBEsol against r²SCAN": {"on_each_member's_sign": {"agree": 1, "disagree": 0, "too_close_to_tell": 1}, "on_each_pair's_order": {"agree": 1, "disagree": 0}, "mean_difference": 0.02, "mean_absolute_difference_as_percent_of_the_mean_size": null, "mean_absolute_difference_in_changes_between_members_as_percent_of_their_mean_size": 0.0}}}]}